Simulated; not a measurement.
{"formula": "La5YS6", "space_group": "C2/m", "property": "Bader charges", "method": {"name": "r²SCAN, with Bader's analysis of the density", "program": "our DFT code", "known_error": "In our tests on over 100 crystals, our DFT code's and VASP's mean charges of an element differed by 0.01 e in the median, and by about 0.3 e at most, in perchlorates, where our DFT code's match a calculation with all the electrons."}, "notes": ["A Bader charge is not an oxidation state: in a salt it's usually smaller, and in an alloy it also counts how the atoms share the space.", "Our own script averages the atoms' charges, and gives any maximum of the density on a bond between two like atoms of a non-metal or metalloid to those atoms.", "Electrons between the atoms, as in an electride, count as an atom's unless the density has a maximum there."], "structure": {"cell": {"a": 7.141, "b": 12.365, "c": 7.14, "beta": 109.51}, "sites": [["La", "2a", 0, 0, 0], ["La", "4g", 0, 0.3298, 0], ["La", "4h", 0, 0.1662, 0.5], ["Y", "2d", 0, 0.5, 0.5], ["S", "4i", 0.2607, 0, 0.745], ["S", "8j", 0.2408, 0.3392, 0.7409]], "relaxed_in": "r²SCAN", "starting_structure": "a calculated one from the Alexandria database"}, "values": {"mean_charges_e": {"La": 1.56, "Y": 1.82, "S": -1.6}, "mean_basin_volumes_Å3": {"La": 22.7, "Y": 15.8, "S": 28.0}}, "ground_state": {"method": "r²SCAN", "program": "our DFT code", "energy_above_hull_meV_per_atom": 8, "magnetic_order": "none"}, "run_times": {"this_property": ["Our DFT code, r²SCAN single point with Bader charges (12 atoms, 288 k-points): 13 s on 16 vCPUs (AMD EPYC)."]}}